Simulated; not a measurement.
{"formula": "Mo2N", "space_group": "I4_1/amd", "property": "electric field gradients and quadrupole couplings", "method": {"name": "r²SCAN", "program": "dft", "known_error": "In our tests on 74 crystals, 83 quadrupole couplings of various elements lay typically 10% from the measured ones, and within 25% four times in five, though small ones can be far off."}, "notes": ["The gradients are for atoms at rest. Vzz is the tensor's principal value of largest size. A coupling is the size of eQVzz/h, for the isotope's tabulated quadrupole moment Q (Stone, IAEA, INDC(NDS)-0833, 2021).", "The remaining notes are on the crystal's structure and ground state.", "A real form can lie above another if it is made at high pressure or temperature. DFT can also misrank two forms, as r²SCAN puts rutile above anatase, and hcp Co above bcc."], "caution": "Some of these results are doubtful; see the notes after them.", "structure": {"origin_choice": 2, "cell": {"a": 4.256, "c": 7.92}, "sites": [["Mo", "8e", 0, 0.25, 0.1389], ["N", "4a", 0, 0.75, 0.125]], "relaxed_in": "r²SCAN", "starting_structure": "a measured one from the Crystallography Open Database"}, "values": {"sites": {"Mo": {"Vzz_1e21_V_per_m2": -4.81, "asymmetry": 0.17, "isotope": "95Mo", "quadrupole_coupling_size_MHz": 2.56, "highest_NQR_line_MHz": 0.763}, "N": {"Vzz_1e21_V_per_m2": 0.99, "asymmetry": 0.0, "Vzz_axis": "along c (towards a neighbouring Mo)", "isotope": "14N", "quadrupole_coupling_size_MHz": 0.49, "highest_NQR_line_MHz": 0.367}}}, "ground_state": {"method": "r²SCAN", "program": "dft", "energy_above_hull_meV_per_atom": 44, "magnetic_order": "none"}, "notes_on_the_results": {"notes": ["By Löwdin's projections, N's p orbital along the axis of Vzz holds 1.35 electrons, and the two across it 1.40 each on average. These counts move charge from anions to cations, so they compare only between sites with like neighbours, and to about 0.03 electron. So small an imbalance says little about the gradient.", "At Mo, a coarser mesh of k-points may change the gradient by up to a quarter, or by 0.04 × 10²¹ V/m² where it is small.", "The remaining notes are on the crystal's structure and ground state.", "Another structure of this formula, one built by analogy with a form of Tc₂N, in space group P6_3/mmc, lies 25 meV per atom below the crystal."]}, "run_times": {"this_property": ["r²SCAN single point with electric field gradients (6 atoms, 5,488 k-points): 9 s on 16 vCPUs (Intel Xeon).", "r²SCAN single point with electric field gradients (6 atoms, 15×15×15 k-mesh): 8 s on 4 vCPUs (AMD EPYC).", "r²SCAN single point (6 atoms, 1,152 k-points): 11 s on 4 vCPUs (Intel Xeon).", "Together these used 3.7 vCPU-minutes."]}}